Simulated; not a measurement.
{"formula": "AgCd2GaS4", "space_group": "Pmn2_1", "property": "dielectric response", "method": {"name": "r²SCAN perturbation theory, at 0 K", "program": "dft", "known_error": "In our tests against measurements, in r²SCAN, electronic permittivities over 5, in transition metals' compounds, were typically 16% too high (12 crystals), and static ones under 20 in those compounds were 13% off (10, mostly measured at room temperature)."}, "notes": ["The indices and the reflectance, at normal incidence, hold well below the gap and above the vibrations, and the polarisability is by Clausius and Mossotti's relation. A single permittivity is a mean over directions, and the single index and the reflectance follow from the mean electronic permittivity. The principal indices are listed lowest first, and the birefringence is their spread.", "Tensors have x along a and y in the plane of a and b, and a Born tensor is that of the atom at its site's listed position, with a row for each direction of the field. An element's sites are numbered in the structure's order.", "The listed frequencies are harmonic, at Γ and transverse, with each degenerate set given once. Stability away from Γ wasn't calculated.", "The static permittivity is for a cell that keeps its shape, so it leaves out any part from a piezoelectric strain.", "The remaining notes are on the crystal's structure and ground state.", "r²SCAN puts Cu's and Ag's filled d levels too high, so such a compound's gap is typically 0.6 to 1.1 eV too narrow, and can close."], "structure": {"cell": {"a": 8.179, "b": 6.925, "c": 6.632}, "sites": [["Ag", "2a", 0, 0.1595, 0], ["Cd", "4b", 0.2471, 0.324, 0.496], ["Ga", "2a", 0, 0.8227, 0.4998], ["S", "2a", 0, 0.1338, 0.6144], ["S", "2a", 0, 0.8198, 0.1556], ["S", "4b", 0.2325, 0.675, 0.6125]], "relaxed_in": "r²SCAN", "starting_structure": "a measured one from the Crystallography Open Database"}, "values": {"static_permittivity": 8.96, "electronic_permittivity": 5.72, "ionic_permittivity": 3.24, "refractive_index": 2.39, "principal_refractive_indices": [2.376, 2.39, 2.409], "birefringence": 0.033, "reflectance_below_the_gap": 0.168, "electronic_polarisability_Å3_per_formula_unit": 27.4, "static_permittivity_tensor": [[8.82, 0, 0], [0, 8.83, 0], [0, 0, 9.24]], "electronic_permittivity_tensor": [[5.71, 0, 0], [0, 5.65, 0], [0, 0, 5.8]], "born_charges_e": [{"site": "Ag", "mean": 1.05, "tensor": [[1.14, 0, 0], [0, 0.94, -0.04], [0, 0.01, 1.09]]}, {"site": "Cd", "mean": 2.22, "tensor": [[2.14, -0.02, -0.09], [0.1, 2.24, -0.01], [0.07, -0.02, 2.28]]}, {"site": "Ga", "mean": 2.65, "tensor": [[2.63, 0, 0], [0, 2.59, 0.09], [0, -0.05, 2.74]]}, {"site": "S1", "mean": -2.01, "tensor": [[-1.92, 0, 0], [0, -2.58, -0.14], [0, -0.13, -1.52]]}, {"site": "S2", "mean": -2.04, "tensor": [[-2.0, 0, 0], [0, -1.43, -0.18], [0, -0.21, -2.68]]}, {"site": "S3", "mean": -2.05, "tensor": [[-2.06, 0.49, -0.37], [0.41, -1.99, 0.01], [-0.35, -0.01, -2.09]]}], "infrared_active_frequencies_cm-1": [40, 42, 50, 55, 61, 63, 68, 75, 84, 89, 112, 130, 145, 149, 156, 157, 213, 218, 233, 237, 238, 245, 246, 263, 268, 270, 275, 295, 332, 338, 339, 342, 344, 348, 348], "permittivity_that_each_adds": [0.0, 0.0, 0.0, 0.0, 0.0, 0.02, 0.01, 0.0, 0.02, 0.04, 0.01, 0.24, 0.17, 0.16, 0.01, 0.0, 0.08, 0.47, 0.33, 0.04, 0.1, 0.01, 0.12, 0.4, 0.15, 0.23, 0.11, 0.02, 0.04, 0.14, 0.01, 0.04, 0.15, 0.12, 0.0], "other_optical_frequencies_cm-1": [36, 41, 61, 77, 126, 219, 248, 276, 308, 341], "highest_polar_longitudinal_frequency_cm-1": 367}, "ground_state": {"method": "r²SCAN", "program": "dft", "energy_above_hull_meV_per_atom": 0, "magnetic_order": "none"}, "notes_on_the_results": {"notes": ["Of the 3.24 that the ions add to the mean permittivity, 0.47 comes from the vibration at 218 cm⁻¹ (kinetic energy 78% S and 12% Ga), 0.40 from that at 263 cm⁻¹ (84% S) and 0.33 from that at 233 cm⁻¹ (86% S). The lowest vibration that adds 0.1 or more is at 130 cm⁻¹ (31% Ga, 25% Cd, 23% Ag and 20% S), and adds 0.24. The polar vibrations' mean frequency, weighted by what each adds and taken over inverse squares, is 212 cm⁻¹. That leaves out those under 130 cm⁻¹, which together add only 0.10.", "The lowest optical vibration's kinetic energy is 72% Ag and 14% S, and the highest one's 79% S and 21% Ga."]}, "run_times": {"this_property": ["r²SCAN DFPT Γ-point phonons, permittivity and Born charges with their ground state (16 atoms, 48 k-points, 640-point k-mesh for the field's response in a reduced basis): 12 min on 16 vCPUs (AMD EPYC)."]}}